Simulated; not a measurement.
{"formula": "Ag3PdF8", "space_group": "R-3m", "property": "magnetic ordering temperature, exchange couplings and magnons", "method": {"name": "r²SCAN linear response, with a classical Monte Carlo", "program": "The DFT code and UppASD 6.0.2"}, "notes": ["These values belong to the calculated collinear order, which may well not be the real one, and another order would have others.", "The spins are turned slightly, with all the electrons free to relax, and the energy is mapped on E = −Σ J e·e over pairs of unit vectors, so a positive J favours parallel spins.", "The Curie–Weiss temperature is much rougher than an ordering temperature, and can have the wrong sign where couplings compete.", "A coupling's neighbours are the number of such pairs that an atom of its first site has, on average.", "An element's sites are numbered as they come in the structure.", "The remaining notes are on the crystal's structure and ground state.", "Without a U, r²SCAN can turn an insulating oxide or halide with moments into a metal.", "r²SCAN can give a metal moments that are too large, or that the real one lacks, and can choose the wrong order."], "caution": "Some of these results are doubtful; see the notes after them.", "structure": {"cell": {"a": 7.495, "c": 10.135}, "sites": [["Ag", "9d", 0.5, 0, 0.5], ["Pd", "3b", 0, 0, 0.5], ["F", "6c", 0, 0, 0.1514], ["F", "18h", 0.1248, 0.8752, 0.6056]], "relaxed_in": "r²SCAN", "starting_structure": "a guess, made by putting other elements into another crystal's structure, and relaxing or resizing it with learned potentials"}, "values": {"curie_temperature_K": 94, "mean_field_temperature_K": 221, "curie_weiss_temperature_K": 131, "model_keeps_the_order": true, "magnon_bandwidth_meV": 1610, "spin_wave_stiffness_meV_Å2": 417, "exchange_stiffness_pJ_per_m": 1.0, "mean_spins_with_what_they_induce_μB": {"Ag": 0.26, "F1": 0.11}, "chief_couplings": [{"pair": "Ag–F1", "distance_Å": 2.17, "neighbours": 2, "J_meV": 22.5}, {"pair": "Ag–F1", "distance_Å": 3.88, "neighbours": 2, "J_meV": 0.33}, {"pair": "Ag–F1", "distance_Å": 5.73, "neighbours": 4, "J_meV": -0.28}, {"pair": "F1–F1", "distance_Å": 3.07, "neighbours": 1, "J_meV": 0.06}, {"pair": "F1–F1", "distance_Å": 4.34, "neighbours": 3, "J_meV": 1.0}, {"pair": "Ag–Ag", "distance_Å": 3.75, "neighbours": 4, "J_meV": -0.21}, {"pair": "Ag–Ag", "distance_Å": 4.01, "neighbours": 4, "J_meV": 0.0}, {"pair": "Ag–Ag", "distance_Å": 8.02, "neighbours": 2, "J_meV": 1.2}, {"pair": "Ag–Ag", "distance_Å": 8.02, "neighbours": 4, "J_meV": 0.0}]}, "ground_state": {"method": "r²SCAN", "program": "dft", "energy_above_hull_meV_per_atom": 0, "magnetic_order": "ferromagnetic", "kind_of_order_is_decided_in_this_method": false}, "notes_on_the_results": {"notes": ["No d or f shell in it has a moment of over 0.25 μB, so the model takes the atoms with the largest moments for its spins. Such moments needn't act as rigid spins, so its temperatures may be far off.", "An oxide or a halide without a gap is often a false metal, whose couplings can be far from the real crystal's.", "In this calculation it is a metal. Divalent silver is like divalent copper, for which KCuF₃ came out over four times too warm, and it has hardly been tested here.", "All of one atom's couplings add up to: Ag +46.2, F1 +70.1 meV. The model fades them out between 12 and 24 Å, and each sum is of the faded ones, though the chief couplings are given whole.", "In the model this order is stable against every small turn, so no spiral, canting or other order lies lower.", "Moments this small change their size as they turn, which the model leaves out, so the temperatures may be wrong by a factor of two or more.", "The magnons are from linear spin-wave theory without anisotropy. Their stiffness is the geometric mean of three principal values that run from 340 to 460 meV Å². The higher magnons would be broadened by the electrons' spin flips. The model holds these small moments at a fixed size, so its magnons may be far off.", "The response is on a k-mesh of 729 points, with a smearing of 0.1 eV.", "A metal's distant couplings converge slowly. In our test on 142 metals of up to 16 atoms, by the force theorem, a k-mesh 1.5 times as fine, with the couplings faded out by 36 Å, changed the mean-field temperature by a median 1%. It changed those stiffnesses and magnon speeds that we would give as values by a median 3%, and one in ten by over 14%, and it reversed the order's stability against small turns in 9 of the metals.", "The remaining notes are on the crystal's structure and ground state.", "The magnetic order is undecided, since the lowest states are too close to rank with confidence.", "The ground state's Fermi level lies about 0.3 eV below a gap of about 0.6 eV, with 1 hole between them for every 12 atoms."]}, "run_times": {"this_property": ["r²SCAN single point (12 atoms, 108 k-points, spin-polarised, light settings): 10 s on 4 vCPUs (AMD EPYC).", "r²SCAN single point with exchange couplings (12 atoms, 9×9×9 k-mesh, spin-polarised): 5.6 min on 8 vCPUs (Intel Xeon).", "UppASD, classical Heisenberg Monte Carlo temperature scan with the model's ground state and spin waves (5 spins and 4,377 couplings per cell, supercells of some thousands of spins): 6.8 min on 2 vCPUs (AMD EPYC).", "Together these used 59 vCPU-minutes."]}}